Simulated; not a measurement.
{"formula": "Cs4Ge(P2Se6)2", "space_group": "Pca2_1", "property": "relaxed structure and ground state", "method": {"name": "BLYP", "program": "dft", "in_general": "The crystal is relaxed with density functional theory in a plane-wave PAW code, using BLYP, a GGA functional, with spin. DFT starts from a learned potential's guess (PET-MAD or PET-OMat) where that lies near the starting structure, and from the starting structure too where the guess goes far. A few collinear magnetic orders are tried wherever a moment survives, and the relaxation keeps the starting symmetry unless such an order lowers it. All this is at 0 K, for perfectly ordered crystals, without zero-point energy, spin–orbit coupling, a Hubbard U or long-range dispersion forces."}, "values": {"volume_Å3_per_atom": 41.75, "density_g_per_cm3": 3.17, "formation_energy_eV_per_atom": -0.584, "band_gap_eV": 1.38, "least_direct_gap_eV": 1.38, "magnetic_order": "none"}, "structure": {"cell": {"a": 16.072, "b": 8.292, "c": 26.317}, "sites": [["Cs", "4a", 0.0435, 0.1964, 0], ["Cs", "4a", 0.1318, 0.2983, 0.396], ["Cs", "4a", 0.1756, 0.7044, 0.1125], ["Cs", "4a", 0.1592, 0.6931, 0.773], ["Ge", "4a", 0.0688, 0.1703, 0.6901], ["P", "4a", 0.0568, 0.7409, 0.2973], ["P", "4a", 0.0773, 0.2049, 0.8334], ["P", "4a", 0.0964, 0.3492, 0.5599], ["P", "4a", 0.1967, 0.1446, 0.5771], ["Se", "4a", 0.0085, 0.7446, 0.0161], ["Se", "4a", 0.057, 0.9328, 0.2299], ["Se", "4a", 0.0632, 0.4984, 0.2655], ["Se", "4a", 0.0551, 0.4257, 0.6437], ["Se", "4a", 0.1108, 0.9699, 0.6277], ["Se", "4a", 0.0776, 0.9709, 0.8706], ["Se", "4a", 0.1165, 0.4099, 0.8799], ["Se", "4a", 0.1514, 0.8139, 0.3513], ["Se", "4a", 0.2002, 0.2355, 0.1222], ["Se", "4a", 0.1576, 0.5589, 0.5269], ["Se", "4a", 0.1662, 0.2113, 0.76], ["Se", "4a", 0.2236, 1.0115, 0.508]], "relaxed_in": "BLYP", "starting_structure": "a measured one from the Crystallography Open Database", "before_relaxation": {"space_group": "Pca2_1", "cell": {"a": 14.327, "b": 7.62, "c": 24.63}, "sites": [["Cs", "4a", 0.0363, 0.2344, 0], ["Cs", "4a", 0.1244, 0.2697, 0.3919], ["Cs", "4a", 0.1746, 0.6824, 0.1248], ["Cs", "4a", 0.1786, 0.7171, 0.7658], ["Ge", "4a", 0.0769, 0.171, 0.6918], ["P", "4a", 0.0463, 0.7279, 0.3031], ["P", "4a", 0.0986, 0.227, 0.8364], ["P", "4a", 0.107, 0.3333, 0.557], ["P", "4a", 0.2048, 0.1121, 0.5775], ["Se", "4a", 0.016, 0.7567, 0.0166], ["Se", "4a", 0.0549, 0.942, 0.2383], ["Se", "4a", 0.0585, 0.4813, 0.2611], ["Se", "4a", 0.0685, 0.4373, 0.6419], ["Se", "4a", 0.1035, 0.9426, 0.6289], ["Se", "4a", 0.1048, 0.9812, 0.8769], ["Se", "4a", 0.1333, 0.4567, 0.8819], ["Se", "4a", 0.1405, 0.7816, 0.3674], ["Se", "4a", 0.1859, 0.1972, 0.1306], ["Se", "4a", 0.1874, 0.5293, 0.5173], ["Se", "4a", 0.1914, 0.2223, 0.7592], ["Se", "4a", 0.2369, 0.982, 0.5041]]}}, "measured": ["The calculation began from the structure of COD 4119043 (Morris et al., Journal of the American Chemical Society, 2012, doi:10.1021/ja309386e)."], "notes_on_the_results": {"notes": ["Relaxed Cs₄Ge(P₂Se₆)₂: space group Pca2_1, 84 atoms in the primitive cell, 41.75 Å³ per atom, 3.17 g/cm³", "Neighbours: Cs1 has 7 Se at 3.81 to 4.40 Å [2 more Se at 4.60 to 4.63 Å]. Cs2 has 8 Se at 3.90 to 4.45 Å [1 more Se at 4.69 Å]. Cs3 has 8 Se at 3.71 to 4.43 Å [1 more Se at 4.73 Å]. Cs4 has 8 Se at 3.69 to 4.53 Å [2 more Se at 4.75 to 4.79 Å]. Ge has 4 Se (2 at 2.43, 1 at 2.44 and 1 at 2.45 Å) [GeSe₄ tetrahedron, angles 105 to 116°]. P1, P2, P3 and P4 have 3 Se at 2.17 to 2.41 Å and 1 P at 2.38 to 2.40 Å. Se1, Se6, Se7, Se10 and Se12 have 1 P at 2.17 to 2.19 Å and 3 Cs at 3.69 to 4.17 Å. Se2 has 1 P at 2.38 Å, 1 Ge at 2.43 Å (P–Se–Ge 95°) and 1 Cs at 4.09 Å. Se3 has 1 P at 2.18 Å and 2 Cs at 3.92 and 3.97 Å. Se4 and Se11 have 1 P at 2.39 to 2.40 Å, 1 Ge at 2.44 to 2.45 Å (P–Se–Ge 102 to 103°) and 2 Cs at 3.95 to 4.39 Å. Se5 has 1 P at 2.41 Å, 1 Ge at 2.43 Å (P–Se–Ge 97°) and 3 Cs (1 at 4.10, 1 at 4.40 and 1 at 4.53 Å). Se8 and Se9 have 1 P at 2.17 Å and 3 Cs at 3.81 to 4.45 Å. The shortest Cs–P distance is 4.29 Å.", "DFT ends in this structure from a learned potential's guess, which lay near the starting structure.", "Formation energy: −0.584 eV per atom, from bcc Cs (space group Im-3m), Ge (space group Fd-3m), black P (space group Cmce; measured enthalpies usually start from red P or else from white P, which lies higher) and trigonal Se (space group P3_121).", "Magnetism: no moments survive from a start with parallel spins.", "Band gap (BLYP): 1.38 eV, direct, at Γ."]}, "run_times": {"this_calculation": ["The learned potential PET-MAD, first guess at the structure, which DFT may not use (84 atoms): 18 s on 4 vCPUs (Intel Xeon).", "BLYP single point (84 atoms, 6 k-points, spin-polarised): 58 s on 16 vCPUs (AMD EPYC).", "BLYP relaxation, 3 runs (84 atoms): from 1.8 min (12 k-points, 2 steps) to 6.2 min (6 k-points, 12 steps) on 16 vCPUs, summing to 10 min.", "BLYP single point with band energies, 2 runs (84 atoms, 4 k-points): 87 s (bands at 4 k-points) and 2.2 min (bands at 16 k-points) on 16 vCPUs (AMD EPYC).", "Together these used 3.9 vCPU-hours."]}}